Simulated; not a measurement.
{"formula": "PbS", "space_group": "Fm-3m", "property": "the elastic constants, and the bulk, shear and Young's moduli, in a hybrid", "method": {"name": "small strains in a hybrid, starting from the crystal as relaxed in r²SCAN0", "program": "dft", "run_in": "r²SCAN0", "as_run": ["The DFT code strained the relaxed crystal in r²SCAN0. Its stresses are corrected for a coarse k-mesh by runs of r²SCAN."], "in_general": "The crystal is strained slightly along each independent direction, in the hybrid that relaxed it and its own magnetic order. Each cell's atoms are relaxed on a coarse k-mesh, and r²SCAN's change of stress on a fine one corrects for that, except in a magnetic or correlated insulator, or where a strain nearly closes r²SCAN's gap. The moduli are Hill's means at 0 K. The DFT code relaxes the crystal and each strained cell's atoms, and gives the stresses. Our own scripts combine them and fit the constants."}, "notes": ["The DFT code strained the relaxed crystal in r²SCAN0. Its stresses are corrected for a coarse k-mesh by runs of r²SCAN."], "structure": {"cell": {"a": 5.956}, "sites": [["Pb", "4a", 0, 0, 0], ["S", "4b", 0.5, 0.5, 0.5]], "relaxed_in": "r²SCAN0", "starting_structure": "a measured one from the Crystallography Open Database"}, "values": {"bulk_modulus_in_GPa": 61, "shear_modulus_in_GPa": 34, "Young's_modulus_in_GPa": 86}, "notes_on_the_results": {"notes": ["Elastic constants in GPa (atoms relaxed under strains of about 1%): C₁₁ = 145, C₁₂ = 19.2, C₄₄ = 22.1.", "A polycrystal, by Hill's mean: bulk modulus 61.0 GPa, shear modulus 34.1 GPa, Young's modulus 86.3 GPa, Poisson's ratio 0.26.", "Held at the hybrid's lattice and not its own, and with its atoms relaxed, r²SCAN gives a bulk modulus of 60.3 GPa and a shear modulus of 32.8 GPa."]}, "run_times": {"this_calculation": ["r²SCAN relaxation in a fixed cell for the elastic constants, 3 runs (2 atoms, 1,024 k-points, 1 step): 2 to 5 s each on 4 vCPUs (AMD EPYC), summing to 12 s.", "r²SCAN0 relaxation in a fixed cell for the elastic constants, 2 runs (2 atoms, 5×5×5 k-mesh, 1 step): 12 to 15 s each on 16 vCPUs (AMD EPYC).", "r²SCAN single point for the elastic constants, 4 runs (2 atoms): from 1 s (5×5×5 k-mesh) to 3 s (1,024 k-points) on 4 vCPUs (AMD EPYC), summing to 8 s.", "Together these used 8.5 vCPU-minutes."]}}